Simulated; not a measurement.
{"formula": "HfZrSi", "space_group": "P-62m", "property": "Bader charges", "method": {"name": "r²SCAN, with Bader's analysis of the density", "program": "our DFT code", "known_error": "In our tests on over 100 crystals, our DFT code's and VASP's mean charges of an element differed by 0.01 e in the median, and by about 0.3 e at most, in perchlorates, where our DFT code's match a calculation with all the electrons."}, "notes": ["Sites are numbered by element in the order of the structure's list, and are given only where an element's atoms differ by 0.05 e or more.", "A Bader charge is not an oxidation state: in a salt it's usually smaller, and in an alloy it also counts how the atoms share the space.", "Our own script averages the atoms' charges, and gives any maximum of the density on a bond between two like atoms of a non-metal or metalloid to those atoms.", "Electrons between the atoms, as in an electride, count as an atom's unless the density has a maximum there.", "The values leave out spin–orbit coupling."], "structure": {"cell": {"a": 7.305, "c": 3.761}, "sites": [["Hf", "3f", 0.2542, 0, 0], ["Zr", "3g", 0.5947, 0, 0.5], ["Si", "1b", 0, 0, 0.5], ["Si", "2c", "1/3", "2/3", 0]], "relaxed_in": "r²SCAN", "starting_structure": "a calculated one from the Alexandria database"}, "values": {"mean_charges_e": {"Hf": 0.91, "Zr": 1.16, "Si": -2.06}, "charges_of_unlike_sites_e": {"Si1": -2.26, "Si2": -1.96}, "mean_basin_volumes_Å3": {"Hf": 17.1, "Zr": 16.6, "Si": 24.2}}, "ground_state": {"method": "r²SCAN", "program": "our DFT code", "energy_above_hull_meV_per_atom": 25, "magnetic_order": "none"}, "notes_on_the_results": {"notes": ["The remaining notes are on the crystal's structure and ground state.", "Another structure of this formula, one from Alexandria in space group Fmmm, lies 22 meV per atom below the crystal."]}, "run_times": {"this_property": ["Our DFT code, r²SCAN single point with Bader charges (9 atoms, 637 k-points): 48 s on 4 vCPUs (Intel Xeon)."]}}